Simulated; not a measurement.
{"formula": "Ba2MgAu3Ge4", "space_group": "P-4m2", "property": "plasma frequency and Fermi velocity", "method": {"name": "r²SCAN", "program": "The DFT code and BoltzTraP2 26.3.1", "known_error": "In our tests on 28 metals, its plasma frequencies missed the measured ones by 13% in the median and were mostly too high, most of all in the magnets Fe and FeSn, at 1.7 and 2.6 times the measured."}, "notes": ["BoltzTraP2 interpolated the bands from 228 irreducible k-points. The sums over the Fermi surface are at 300 K, without spin–orbit coupling. The plasma frequency is Drude's, unscreened. All electrons are taken to have one mean free path λ, which isn't calculated. Correlations that make electrons heavier are left out."], "structure": {"cell": {"a": 4.578, "c": 11.008}, "sites": [["Ba", "2g", 0, 0.5, 0.2554], ["Mg", "1a", 0, 0, 0], ["Au", "1b", 0.5, 0.5, 0], ["Au", "2g", 0, 0.5, 0.6219], ["Ge", "1c", 0.5, 0.5, 0.5], ["Ge", "1d", 0, 0, 0.5], ["Ge", "2g", 0, 0.5, 0.8627]], "relaxed_in": "r²SCAN", "starting_structure": "a calculated one from the Alexandria database"}, "values": {"plasma_frequency_eV": 3.92, "rms_fermi_velocity_1e5_m_per_s": 5.97, "resistivity_times_mean_free_path_1e-16_ohm_m2": 20.7, "lowest_plasma_frequency_eV": 2.59, "highest_plasma_frequency_eV": 4.44, "resistivity_times_mean_free_path_along_best_axis_1e-16_ohm_m2": 16.3, "resistivity_times_mean_free_path_along_worst_axis_1e-16_ohm_m2": 45.0}, "ground_state": {"method": "r²SCAN", "program": "dft", "energy_above_hull_meV_per_atom": 44, "magnetic_order": "none"}, "notes_on_the_results": {"notes": ["The plasma frequency is 4.44 eV in the ab plane and 2.59 along c, with a root mean square of 3.92. On their own k-mesh, these sums have 0.38 states per eV and atom at the Fermi level.", "The resistivity times λ is 16.3 × 10⁻¹⁶ Ω m² in the ab plane and 45.0 along c, with a harmonic mean of 20.7."]}, "run_times": {"this_property": ["r²SCAN single point with band energies (10 atoms, 196 k-points, bands at 40 k-points): 25 s on 4 vCPUs (AMD EPYC).", "r²SCAN single point with band energies, 4 runs (10 atoms, 196 k-points): from 17 s (bands at 98 k-points) to 37 s (bands at 320 k-points) on 16 vCPUs (AMD EPYC), summing to 2.0 min.", "BoltzTraP2, band interpolation and Boltzmann transport, 3 runs (10 atoms, 5 bands): from 7 s (40 irreducible k-points) to 7 s (228 irreducible k-points) on 4 vCPUs (AMD EPYC), summing to 21 s.", "Together these used 35 vCPU-minutes."]}}